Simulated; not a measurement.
{"formula": "CaPd3Bi", "space_group": "Imma", "property": "optical response and colour of a metal", "method": {"name": "r²SCAN", "program": "dft", "known_error": "In our tests on 21 metals, its reflectance near 633 nm missed the measured one by 4 percentage points in the median, but by 19 to 28 in copper, TiN and AuAl₂, and in an earlier test by 38 in VN."}, "notes": ["The spectrum is that of independent particles, without local fields or spin–orbit coupling. The free electrons' damping isn't calculated, but taken as 0.1 eV. The transitions between bands are smeared by 0.1 eV, and their lifetimes, which would smooth peaks and dips, are left out.", "A reflectance is a flat surface's at normal incidence, and the colour is that of its mirror reflection in daylight. They and ε are means over polarisations. The film is free-standing and has that mean ε, and the sunlight is AM1.5G. The sphere is far smaller than the wavelength, and a value for a range is a mean over photon energy.", "The lowest plasmon is taken as the first energy at which ε₁ rises through zero with an ε₂ under 2, or under 5 if that zero is sharp. The strongest peak of energy loss can lie far higher. Over 8 eV ε₁ often grazes zero, so the plasmon can be many eV wide, and another zero could have counted. Its energy hasn't been tested against measurement."], "structure": {"cell": {"a": 5.56, "b": 7.903, "c": 9.325}, "sites": [["Ca", "4e", 0, 0.25, 0.4936], ["Pd", "4e", 0, 0.25, 0.8007], ["Pd", "8g", 0.25, 0.0642, 0.25], ["Bi", "4a", 0, 0, 0]], "relaxed_in": "r²SCAN", "starting_structure": "a calculated one from the Alexandria database"}, "values": {"unscreened_plasma_energy_of_free_electrons_eV": 3.99, "least_unscreened_plasma_energy_over_polarisations_eV": 3.17, "polarisation_of_plasmon_and_onset": "along c", "lowest_plasmon_eV": 10.18, "interband_onset_eV": null, "reflectance_percent": {"450 nm": 53, "550 nm": 55, "633 nm": 58, "650 nm": 59}, "permittivity_at_633_nm": {"ε1": -6.1, "ε2": 17}, "interband_ε2": {"0.5 eV": 45, "0.75 eV": 31, "1 eV": 34, "1.25 eV": 32, "1.5 eV": 27, "2 eV": 16, "3 eV": 9.8, "5 eV": 5.0}, "plasmonic_quality_−ε1/ε2_at_633_nm": 0.36, "colour_CIELAB": {"L*": 79, "a*": 2, "b*": 3, "C*": 3}, "sunlight_absorbed_by_an_opaque_piece_percent": 40, "daylight_through_a_10_nm_film_percent": 28, "width_of_hyperbolic_range_eV": 0.0, "absorption_of_a_small_sphere_in_water_um2_per_um3": {"400 to 700 nm": 21, "700 to 1350 nm": 5.4}, "mean_interband_ε2_from_800_to_2500_nm": 32}, "ground_state": {"method": "r²SCAN", "program": "dft", "energy_above_hull_meV_per_atom": 75, "magnetic_order": "none"}, "notes_on_the_results": {"notes": ["The free electrons' plasma energy is 3.99 eV (4.1 along a, 3.2 along b and 4.6 along c). The plasmon is given for light polarised along c, where the crystal conducts best. That polarisation's ε₁ first rises through zero at 0.71 eV, but with an ε₂ of 37 that is too damped to count as a plasmon. The lowest zero that is sharp, or has little loss, is the plasmon at 10.18 eV.", "For light polarised along c, the ε₂ of the transitions between bands is already over 1 at 0.3 eV, the lowest energy that is looked at, so no onset is given. A clear window, in which it stays under 1 just above the plasmon, is looked for only where the plasmon lies under 5 eV.", "At 633 nm, by axis, ε is −3.6 + 15i along a, −3.5 + 16i along b and −11 + 20i along c. Depending on the polarisation, it reflects 54% along a, 55% along b and 66% along c, a contrast of 12 points.", "The absorption of a small sphere of it in water has no strong, clear peak between 0.5 and 5 eV, but rises to 75 μm² per μm³ by 5 eV. The sphere's plasmon needs ε₁ near −3.5 and a small ε₂.", "From 6.12 eV to 8 eV, the highest that is looked at, ε₁ is negative for one polarisation and positive for another, and that is the widest of several such stretches. But to count as hyperbolic it has to be larger in size than ε₂ in both, and no such range is 0.05 eV wide. Within that stretch it comes nearest at 7.99 eV, where ε is 0.15 + 3.6i along a, 0.45 + 2.8i along b and −1.0 + 2.5i along c."]}, "run_times": {"this_property": ["r²SCAN single point with independent-particle optics (10 atoms, 288 k-points, 144-point k-mesh for the optics, 179 bands, k·p interpolation between the k-points): 3.1 min on 4 vCPUs (Intel Xeon)."]}}